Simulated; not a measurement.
{"formula": "C6H14ClNO5", "space_group": "P2_1", "property": "effective masses", "method": {"name": "r²SCAN+rVV10 without spin–orbit coupling or phonons, as the bare bands' conductivity masses, averaged over each edge's carriers at 300 K", "program": "The DFT code and BoltzTraP2 26.3.1"}, "notes": ["A carrier's mass is the harmonic mean over directions.", "The distance to the next band is the least at one k-point, among the states within 0.1 eV of the edge.", "Coordinates of k are in the reciprocal axes of the conventional cell.", "The remaining notes are on the crystal's structure and ground state.", "In a crystal of molecules, the gap in r²SCAN+rVV10 was typically 35 to 45% narrower than by G₀W₀ in our tests."], "caution": "Some of these results are doubtful; see the notes after them.", "structure": {"cell": {"a": 6.947, "b": 9.087, "c": 7.634, "beta": 111.44}, "sites": [["C", "2a", 0.005, 0, 0.4309], ["C", "2a", 0.1009, 0.7715, 0.0743], ["C", "2a", 0.1527, 0.8861, 0.2281], ["C", "2a", 0.2088, 0.9857, 0.598], ["C", "2a", 0.3587, 0.8575, 0.3894], ["C", "2a", 0.3942, 0.9779, 0.5371], ["H", "2a", 0.0476, 0.2988, 0.0351], ["H", "2a", 0.1262, 0.4821, 0.5241], ["H", "2a", 0.1462, 0.6551, 0.7294], ["H", "2a", 0.1045, 0.122, 0.767], ["H", "2a", 0.1586, 0.9934, 0.1642], ["H", "2a", 0.215, 0.5787, 0.1954], ["H", "2a", 0.2206, 0.7727, 0.013], ["H", "2a", 0.2027, 0.8854, 0.6744], ["H", "2a", 0.2539, 0.208, 0.6671], ["H", "2a", 0.3606, 0.1003, 0.8503], ["H", "2a", 0.3505, 0.751, 0.454], ["H", "2a", 0.4109, 0.0828, 0.4735], ["H", "2a", 0.4291, 0.3635, 0.245], ["H", "2a", 0.4698, 0.4418, 0.7389], ["O", "2a", -0.0017, 0.1397, 0.3531], ["O", "2a", 0.0112, 0.3861, 0.6995], ["O", "2a", 0.0804, 0.6271, 0.1388], ["O", "2a", 0.4205, 0.4581, 0.3036], ["O", "2a", 0.4758, 0.3485, 0.6764], ["N", "2a", 0.2332, 0.1113, 0.7275], ["Cl", "2a", 0.4765, 0.6594, 0.8493]], "relaxed_in": "r²SCAN+rVV10", "starting_structure": "a measured one from the Crystallography Open Database"}, "values": {"electron_mass_mₑ": 2.3, "electron_masses_by_direction_mₑ": {"along b": 1.8, "at 12° from [101]": 1.8, "at 6° from [10−1]": 5.0}, "electron_density_of_states_mass_mₑ": 3.8, "effective_density_of_conduction_states_at_300_K_per_cm3": 1.9e+20, "conduction_bottom_at": "zone-boundary point k = (0.5, 0, −0.5)", "distance_to_the_next_conduction_band_eV": 0.19, "hole_mass_mₑ": 17, "hole_masses_by_direction_mₑ": {"at 10° from [10−1]": 12, "at 4° from [101]": 16, "along b": 40}, "hole_density_of_states_mass_mₑ": 17, "effective_density_of_valence_states_at_300_K_per_cm3": 1.7e+21, "valence_top_at": "near k = (0.07, 0, −0.4)", "distance_to_the_next_valence_band_eV": 0.0}, "ground_state": {"method": "r²SCAN+rVV10", "program": "dft", "energy_above_hull_meV_per_atom": 180, "magnetic_order": "none"}, "notes_on_the_results": {"notes": ["HSE06 puts the conduction bottom near k = (0.06, 0, −0.18), so the electrons' masses may differ from these."], "on_the_method": {"known_error": "We have no test on crystals of molecules or on bands as narrow as its holes', whose masses depend strongly on the functional, and whose real carriers often hop as small polarons."}}, "run_times": {"this_property": ["r²SCAN+rVV10 single point with band energies, 7 runs (54 atoms, 24 k-points): from 10 s (bands at 1 k-point) to 81 s (bands at 320 k-points) on 16 vCPUs (AMD EPYC), summing to 4.6 min.", "BoltzTraP2, band interpolation and Boltzmann transport (54 atoms, 6 bands, 539 irreducible k-points): 18 s on 4 vCPUs (AMD EPYC).", "Together these used 74 vCPU-minutes."]}}